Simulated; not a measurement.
{"formula": "LiFeV(PO4)2F2", "space_group": "P1", "property": "magnetic ground state among collinear orders", "method": {"name": "r²SCAN+U (U = 2.5 eV on Fe and 1 eV on V)", "program": "dft", "known_error": "On oxides and halides with a U in our tests, it told rightly whether a magnet has a net moment or is an antiferromagnet in 158 of 184, missed measured ordered moments by 0.3 μB on average, and gave an order to 10 of 11 that really have none. Its competing phases and elements may have used any of our builds. Put on one zero, their energies agreed within 0.13 meV per atom in nine of ten, but about one magnetic run in fifty ended in another state."}, "notes": ["The moments are spins alone, and a site's is that within a sphere whose radius is about 0.4 of its atom's shortest bond.", "A label such as O2 counts that element's sites, in the structure's order.", "In our tests on oxides, the gap in r²SCAN with a U missed measured ones by 0.5 eV on average, and was about as often too wide as too narrow."], "caution": "Some of these results are doubtful; see the notes after them.", "structure": {"cell": {"a": 5.074, "b": 5.281, "c": 7.264, "alpha": 109.86, "beta": 105.86, "gamma": 97.04}, "sites": [["Li", "1a", 0, 0, 0], ["Fe", "1a", 0.5783, 0.9355, 0.3328], ["V", "1a", 0.0698, 0.4336, 0.8225], ["P", "1a", 0.5047, 0.5578, 0.5857], ["P", "1a", 0.6329, 0.3156, 0.0688], ["O", "1a", 0.3115, 0.2289, 0.9531], ["O", "1a", 0.3356, 0.5642, 0.7392], ["O", "1a", 0.4265, 0.2652, 0.4234], ["O", "1a", 0.4284, 0.77, 0.4973], ["O", "1a", 0.7248, 0.1032, 0.1576], ["O", "1a", 0.7245, 0.6123, 0.2253], ["O", "1a", 0.7936, 0.2883, 0.9092], ["O", "1a", 0.8181, 0.6491, 0.7278], ["F", "1a", 0.2067, 0.7573, 0.0845], ["F", "1a", 0.934, 0.121, 0.5693]], "relaxed_in": "r²SCAN+U (U = 2.5 eV on Fe and 1 eV on V)", "starting_structure": "a calculated one from the Materials Project"}, "values": {"magnetic_order": "antiferromagnetic", "kind_of_order_is_decided_in_this_method": true, "net_moment_μB_per_formula_unit": 0.0, "site_moments_μB": {"Fe": [4.05, -4.05], "V": [0.79, -0.79], "O2": [0.05, -0.05], "O3": [0.07, -0.07], "O4": [0.07, -0.07], "O5": [0.06, -0.06], "O6": [0.08, -0.08], "F1": [0.04, -0.04], "F2": [0.05, -0.05]}, "list_of_orders": [{"order": "the ground state's order (spins opposed in all of the Fe–V pairs at 3.61 Å, all at 3.72 Å, none of the Fe–Fe pairs at 5.08 Å and all at 5.28 Å)", "energy_meV_per_magnetic_atom": -8.4}, {"order": "spins opposed in all of the Fe–V pairs at 3.61 Å, all at 3.72 Å, all of the Fe–Fe pairs at 5.08 Å and all at 5.28 Å", "energy_meV_per_magnetic_atom": -7.1}, {"order": "spins opposed in all of the Fe–V pairs at 3.61 Å, all at 3.72 Å, all of the Fe–Fe pairs at 5.08 Å and none at 5.28 Å", "energy_meV_per_magnetic_atom": -6.6}, {"order": "Fe opposed to V (spins opposed in all of the Fe–V pairs at 3.61 Å, all at 3.72 Å, none of the Fe–Fe pairs at 5.08 Å and none at 5.28 Å)", "energy_meV_per_magnetic_atom": -3.0}, {"order": "parallel spins", "energy_meV_per_magnetic_atom": 0}]}, "ground_state": {"method": "r²SCAN+U", "program": "dft", "energy_above_hull_meV_per_atom": 3}, "notes_on_the_results": {"notes": ["By their coarse meshes of k-points, the list's energies can be several meV off.", "Spins are opposed in all of the Fe–V pairs at 3.60 Å and in all at 3.72 Å. The spins form alternating (011) layers, 3.3 Å apart.", "This is the lowest state found from 17 collinear starts. The list's distances and energies, per Fe or V atom, are from rougher runs with fewer k-points, on the structure relaxed from parallel spins. With the two compared states relaxed and with the full k-points, this state lies 8.6 meV per Fe or V atom below parallel spins. The list leaves out further states, from −5.8 up.", "The electrons with a U may settle in several states, and this is the lowest that a search found in this cell."]}}